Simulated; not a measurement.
{"material": "amorphous SiO₂/largely crystalline HfO₂ with an oxide layer of 50% Li and 50% Sn, at 3.6×10¹⁴ cations/cm²", "family": "thinner and thicker dipole layers between amorphous silica and largely crystalline hafnia", "design": {"dopant": "Sn", "codopant": "Li", "share": 50, "cations": 4}, "added_cations_1e14_per_cm2": {"Li": 1.81, "Sn": 1.81}, "method": "Learned potentials made this structure. NEP89 quenched the two films, and PET-MAD relaxed them, and then, with every mass set to 25 u, melted the middle of the stack at 5000 K, held it at 3200 K for 4.5 ps, cooled it to 1400 K in 9 ps and then to 100 K, and relaxed it. r²SCAN at 500 eV (PAW, Γ point, dipole correction) then relaxed it for up to 12 steps, towards 0.12 eV/Å. Atoms tagged 0 stayed where the potentials put them, and those tagged 2 moved as one body. The undoped stacks' and crystalline oxides' values were calculated beforehand in the DFT code, with the same PAW files. A threshold shift is the vacuum step of a blank, which is the same stack with a layer of HfO₂, less this stack's. The blank's layer has as many cations as this one. What HSE06 adds to the blank is taken from a blank with eight. No cell was tested for whether bonds still join the silica to the hafnia.", "check_against_measurements": "At this dose the method failed its check. With La, Al and Y, mean shifts from the blank were 0.165 V off, where predicting no shift gives 0.166, though the three came out in the measured order. From the stack with no layer, which wasn't the check's zero, they were 0.05 V off. The measured values were interpolated or scaled from other doses, and the other elements and quantities are unchecked at this one. No measured shift was compared for Li. No measured shift was compared for Sn.", "limits": "There is no silicon channel, gate metal or fixed charge, and the layer was put at the interface by hand. The potentials have no explicit long-range electrostatics. PET-MAD's energies favour large dipoles more than r²SCAN's do, so it probably exaggerates differences between layers. The slab's free faces can set its gap. The melt's height is fixed by an assumed volume for each oxide, which the added thickness mostly repeats.", "note": "This is one small glass. Its step scatters from glass to glass by 0.6 to 1.2 V, depending on the layer, so only the mean of many is a prediction. A state's shares are as the DFT code divides it among the atoms, and another division would give other shares.", "zero_of_the_shifts": "The blank only adds HfO₂ to HfO₂, which should shift nothing, yet its vacuum step lies 0.21 ± 0.05 V from that of the stack with no layer, for an unknown cause. So the zero of these shifts is unsure by about that much, and those from the blank were mostly more negative than the measured ones.", "threshold_shift_of_all_cells_V": {"mean": -0.306, "standard_error": 0.077, "cells": 124, "mean_from_the_stack_with_no_layer": -0.094}, "r2SCAN": {"vacuum_step_hafnia_less_silica_eV": -1.501, "slab_gap_eV": 4.048, "highest_filled_state_shares": {"Si": 0.01, "O": 0.94, "Hf": 0.04, "Sn": 0.0, "Li": 0.0}, "lowest_empty_state_shares": {"Si": 0.04, "O": 0.56, "Hf": 0.09, "Sn": 0.3, "Li": 0.02}, "threshold_shift_V": -0.362, "largest_force_left_eV_per_angstrom": 0.09, "dopants": {"Li": {"effective_coordination_number": 3.57, "oxygen_bond_angstrom": 2.007, "share_of_its_oxygens_on_Si": 0.38, "share_of_its_oxygens_on_Hf": 0.75}, "Sn": {"effective_coordination_number": 3.98, "oxygen_bond_angstrom": 1.95, "share_of_its_oxygens_on_Si": 0.5, "share_of_its_oxygens_on_Hf": 0.5}}, "Si_O_Si_bridges": 44, "oxygens_on_one_Si": 8, "O_O_bonds": 0}, "structure_from_the_learned_potentials": {"cell_angstrom": [10.5, 10.5, 28.0], "elements": "Si O Si O O O O O O Si O O O O Si Si O Si O Si O O O O Si O Si Si O O Si O O Si Si Si O O O Si O Si O O O Si Si Si Si O O O O O O O O O O O Si Si O O Si O O Si O O O O Hf O O O O O O O O O O O Hf Hf Hf O Hf O O O O O Hf Hf O O Hf O Hf O O O Hf O O O O Hf Hf O O Hf O O O O Hf Hf O O Hf Hf O O Hf O O Hf O O O Hf Hf O O O Hf O Hf O Hf O O Sn Li O O O Sn O Li", "tags": "111010101100101011100001100001100000100110101101111001101110001000011100111121222112111212221112212122221211222122212111211211122111122112212222111111111", "positions_angstrom": [[3.155, 0.726, 13.537], [2.446, 10.057, 12.634], [3.141, 8.866, 11.809], [9.895, 1.526, 6.409], [5.488, 6.216, 11.948], [2.95, 8.216, 5.686], [4.189, 0.114, 14.659], [3.954, 6.67, 9.111], [10.146, 1.274, 10.429], [7.534, 6.946, 15.018], [7.539, 0.433, 5.64], [5.524, 9.154, 5.611], [2.111, 7.633, 11.705], [8.316, 4.594, 8.052], [9.144, 7.588, 12.518], [4.426, 3.384, 8.934], [4.039, 1.556, 12.443], [7.305, 4.184, 9.259], [2.038, 2.243, 10.705], [0.412, 2.685, 6.951], [1.203, 8.597, 7.598], [1.874, 0.763, 8.576], [1.94, 2.366, 6.535], [7.309, 5.458, 10.242], [6.624, 6.744, 10.884], [10.326, 4.081, 6.386], [7.068, 9.426, 6.082], [8.041, 10.284, 8.681], [0.317, 2.795, 8.58], [5.995, 7.859, 9.869], [3.365, 2.717, 11.52], [9.375, 7.399, 7.632], [2.1, 6.208, 7.181], [9.219, 7.242, 6.014], [4.06, 9.236, 6.341], [2.875, 1.327, 7.386], [4.878, 8.649, 17.25], [3.12, 4.274, 8.606], [8.546, 5.795, 5.689], [4.993, 7.087, 13.206], [8.482, 1.465, 12.426], [1.636, 7.568, 6.408], [7.756, 7.524, 11.697], [5.764, 4.244, 8.581], [7.86, 2.9, 10.173], [8.559, 1.522, 10.795], [8.265, 1.59, 6.517], [4.507, 8.172, 9.295], [0.888, 7.027, 10.832], [4.553, 3.05, 10.49], [7.8, 0.129, 10.247], [0.289, 7.352, 5.482], [3.415, 0.221, 6.342], [10.249, 6.553, 11.888], [3.67, 9.136, 10.304], [9.588, 9.929, 8.345], [6.19, 7.526, 14.219], [4.513, 8.544, 12.641], [9.655, 9.109, 12.391], [7.849, 1.303, 8.096], [10.303, 8.498, 8.395], [2.657, 5.803, 8.655], [1.486, 5.931, 9.795], [7.112, 9.356, 7.714], [8.732, 4.411, 6.508], [4.313, 8.902, 7.892], [8.168, 8.371, 5.48], [0.976, 1.724, 9.604], [7.532, 7.867, 16.375], [0.123, 8.132, 9.919], [4.19, 2.051, 8.032], [7.878, 3.098, 6.015], [4.12, 10.44, 16.721], [2.983, 4.018, 12.4], [6.092, 3.685, 17.039], [0.579, 6.119, 18.817], [0.723, 4.281, 22.519], [7.623, 5.931, 18.669], [4.225, 4.282, 22.519], [0.724, 9.53, 22.52], [9.476, 1.872, 20.51], [4.324, 3.133, 18.718], [5.265, 6.254, 16.638], [7.724, 9.529, 22.519], [7.771, 9.921, 16.976], [3.716, 7.385, 15.934], [6.009, 7.271, 18.314], [4.226, 9.53, 22.519], [4.202, 4.584, 17.289], [5.975, 9.847, 20.7], [5.973, 1.874, 20.51], [9.476, 9.847, 20.699], [7.603, 8.58, 18.648], [4.17, 0.633, 18.728], [0.718, 5.042, 16.914], [2.474, 8.38, 22.09], [4.221, 7.09, 22.457], [0.948, 4.68, 14.982], [9.476, 3.13, 22.092], [3.771, 6.564, 14.116], [4.225, 5.715, 20.989], [7.727, 4.281, 22.52], [7.727, 7.088, 22.46], [4.226, 1.84, 22.466], [9.35, 7.328, 18.38], [2.474, 4.599, 20.701], [2.508, 9.028, 16.317], [7.662, 10.148, 14.845], [9.476, 4.594, 20.697], [5.975, 3.13, 22.093], [9.476, 8.379, 22.091], [7.748, 0.682, 18.818], [0.725, 7.088, 22.463], [4.226, 0.468, 20.994], [2.469, 7.126, 20.506], [4.368, 6.022, 18.92], [0.726, 1.839, 22.465], [3.836, 3.737, 15.558], [7.953, 4.596, 17.106], [0.772, 10.251, 16.577], [2.477, 1.877, 20.511], [2.413, 1.062, 16.76], [9.379, 1.938, 18.41], [2.475, 3.132, 22.094], [9.483, 6.079, 16.82], [10.158, 8.866, 17.478], [2.571, 2.055, 18.499], [5.976, 4.598, 20.701], [5.976, 7.123, 20.508], [6.085, 2.118, 18.389], [9.772, 3.538, 17.185], [2.063, 3.804, 17.789], [2.567, 6.145, 16.832], [7.726, 0.465, 20.992], [0.724, 5.717, 20.99], [0.734, 0.981, 18.767], [8.82, 7.257, 14.068], [7.725, 1.838, 22.462], [0.726, 0.467, 20.993], [7.799, 3.184, 18.702], [7.727, 5.714, 20.99], [9.478, 7.123, 20.508], [5.975, 8.38, 22.089], [2.476, 9.851, 20.702], [2.049, 1.763, 14.078], [2.434, 3.708, 14.248], [5.941, 9.941, 13.977], [7.457, 5.374, 15.316], [0.242, 10.317, 14.744], [9.339, 0.738, 16.798], [9.157, 0.026, 13.633], [6.079, 0.647, 16.87], [2.439, 6.737, 18.723]]}, "structure_after_r2SCAN": {"cell_angstrom": [10.5, 10.5, 28.0], "elements": "Si O Si O O O O O O Si O O O O Si Si O Si O Si O O O O Si O Si Si O O Si O O Si Si Si O O O Si O Si O O O Si Si Si Si O O O O O O O O O O O Si Si O O Si O O Si O O O O Hf O O O O O O O O O O O Hf Hf Hf O Hf O O O O O Hf Hf O O Hf O Hf O O O Hf O O O O Hf Hf O O Hf O O O O Hf Hf O O Hf Hf O O Hf O O Hf O O O Hf Hf O O O Hf O Hf O Hf O O Sn Li O O O Sn O Li", "tags": "111010101100101011100001100001100000100110101101111001101110001000011100111121222112111212221112212122221211222122212111211211122111122112212222111111111", "positions_angstrom": [[3.042, 0.768, 13.529], [2.376, 10.12, 12.568], [3.073, 8.895, 11.797], [9.895, 1.526, 6.409], [5.405, 6.24, 11.959], [2.95, 8.216, 5.686], [4.006, 0.101, 14.682], [3.954, 6.67, 9.111], [10.131, 1.266, 10.418], [7.398, 6.926, 15.041], [7.539, 0.433, 5.64], [5.524, 9.154, 5.611], [2.049, 7.658, 11.72], [8.316, 4.594, 8.052], [9.084, 7.543, 12.566], [4.426, 3.384, 8.934], [3.98, 1.632, 12.507], [7.3, 4.19, 9.263], [2.016, 2.235, 10.71], [0.412, 2.685, 6.951], [1.203, 8.597, 7.598], [1.874, 0.763, 8.576], [1.94, 2.366, 6.535], [7.255, 5.458, 10.255], [6.569, 6.743, 10.908], [10.326, 4.081, 6.386], [7.068, 9.426, 6.082], [8.041, 10.284, 8.681], [0.317, 2.795, 8.58], [5.969, 7.876, 9.896], [3.314, 2.758, 11.534], [9.375, 7.399, 7.632], [2.1, 6.208, 7.181], [9.219, 7.242, 6.014], [4.06, 9.236, 6.341], [2.875, 1.327, 7.386], [4.664, 8.653, 17.245], [3.12, 4.274, 8.606], [8.546, 5.795, 5.689], [4.879, 7.095, 13.22], [8.462, 1.452, 12.421], [1.636, 7.568, 6.408], [7.713, 7.501, 11.721], [5.764, 4.244, 8.581], [7.85, 2.902, 10.175], [8.546, 1.516, 10.792], [8.265, 1.59, 6.517], [4.489, 8.176, 9.299], [0.845, 7.023, 10.84], [4.509, 3.087, 10.507], [7.787, 0.124, 10.244], [0.289, 7.352, 5.482], [3.415, 0.221, 6.342], [10.214, 6.545, 11.91], [3.629, 9.131, 10.296], [9.588, 9.929, 8.345], [6.077, 7.536, 14.228], [4.424, 8.568, 12.664], [9.595, 9.065, 12.492], [7.849, 1.303, 8.096], [10.303, 8.498, 8.395], [2.657, 5.803, 8.655], [1.484, 5.948, 9.799], [7.112, 9.356, 7.714], [8.732, 4.411, 6.508], [4.313, 8.902, 7.892], [8.168, 8.371, 5.48], [0.964, 1.72, 9.602], [7.381, 7.859, 16.391], [0.087, 8.129, 9.926], [4.19, 2.051, 8.032], [7.878, 3.098, 6.015], [3.884, 10.444, 16.74], [2.855, 4.055, 12.392], [5.834, 3.685, 17.082], [0.317, 6.113, 18.846], [0.451, 4.313, 22.551], [7.355, 5.939, 18.695], [3.952, 4.314, 22.551], [0.452, 9.563, 22.551], [9.204, 1.904, 20.542], [4.065, 3.131, 18.739], [5.024, 6.262, 16.673], [7.452, 9.562, 22.55], [7.533, 9.921, 16.992], [3.49, 7.386, 15.953], [5.745, 7.282, 18.355], [3.953, 9.562, 22.551], [3.949, 4.588, 17.318], [5.703, 9.879, 20.731], [5.701, 1.906, 20.542], [9.203, 9.879, 20.73], [7.34, 8.59, 18.663], [3.916, 0.64, 18.755], [0.48, 5.031, 16.92], [2.201, 8.412, 22.122], [3.949, 7.122, 22.489], [0.722, 4.63, 14.993], [9.203, 3.162, 22.124], [3.635, 6.598, 14.117], [3.953, 5.747, 21.021], [7.454, 4.313, 22.552], [7.455, 7.12, 22.492], [3.954, 1.872, 22.498], [9.093, 7.326, 18.396], [2.202, 4.631, 20.733], [2.284, 9.032, 16.376], [7.489, 10.122, 14.847], [9.203, 4.626, 20.729], [5.703, 3.162, 22.124], [9.203, 8.411, 22.122], [7.491, 0.691, 18.854], [0.452, 7.12, 22.495], [3.954, 0.5, 21.026], [2.197, 7.158, 20.537], [4.083, 6.045, 18.944], [0.453, 1.872, 22.497], [3.607, 3.803, 15.557], [7.706, 4.588, 17.145], [0.553, 10.252, 16.633], [2.204, 1.91, 20.543], [2.18, 1.074, 16.78], [9.123, 1.932, 18.442], [2.202, 3.164, 22.126], [9.239, 6.053, 16.854], [9.943, 8.851, 17.526], [2.317, 2.058, 18.526], [5.704, 4.63, 20.733], [5.703, 7.155, 20.539], [5.825, 2.118, 18.414], [9.532, 3.531, 17.23], [1.824, 3.805, 17.799], [2.307, 6.161, 16.832], [7.454, 0.497, 21.024], [0.452, 5.749, 21.021], [0.48, 0.987, 18.799], [8.711, 7.167, 14.1], [7.452, 1.87, 22.493], [0.454, 0.499, 21.024], [7.543, 3.184, 18.728], [7.455, 5.746, 21.022], [9.206, 7.155, 20.539], [5.702, 8.412, 22.121], [2.204, 9.883, 20.734], [1.908, 1.783, 14.055], [2.236, 3.734, 14.22], [5.756, 9.803, 14.001], [7.233, 5.36, 15.35], [0.08, 10.388, 14.792], [9.101, 0.719, 16.843], [9.003, 0.004, 13.661], [5.841, 0.65, 16.893], [2.166, 6.745, 18.746]]}, "run_times": ["melt and quench of 2 cells with the learned potential PET-MAD, 64 runs (153 atoms): 2,410 to 6,810 s each on 4 vCPUs (AMD EPYC, Intel Xeon).", "r²SCAN relaxation, 128 runs (153 atoms): 100 to 807 s each on 16 vCPUs (AMD EPYC, Intel Xeon).", "HSE06 single point, 4 runs (153 atoms): 536 to 932 s each on 16 vCPUs (AMD EPYC, Intel Xeon)."]}